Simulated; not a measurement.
{"formula": "TiC5H5Cl3", "space_group": "P2_1/m", "property": "orbital make-up of the electronic states", "method": {"name": "r²SCAN+rVV10, with Löwdin's projections of the states", "program": "our DFT code", "known_error": "In our tests on 61 crystals, our DFT code and VASP agreed within 0.05 eV on a centre and 1 point on a share nine times in ten, but another choice of orbitals often changes a share by 10 to 60% of itself, and typically moves a centre by 0.1 eV, or by 0.3 for an early metal's d and 0.7 for a metal's p."}, "notes": ["Our DFT code projects the states on free atoms' orbitals, made orthogonal by Löwdin's method, and our own script averages over energy, so counts and shares are approximate.", "A shell's centre is the mean energy of the middle 80% of its filled states, over all its element's atoms, and its marks are the means around their 10% and 90% points. Its count includes its share of the bonds, so a formally empty shell has one too.", "Energies are from the valence-band top, and states are counted down to −12 eV, or −17 for Ti 3d, C 2p and Cl 3p. A shell may have gaps between its marks, so its centre is a mean and needn't be a level. Weight in a distant band can pull a mark far out, and the centre too.", "The shares of the highest filled and the lowest empty state are means over any states that are degenerate with them. Those within 0.3 eV can differ, since a flatter band nearby can outweigh that state.", "The rest of the states lies in shells that aren't named, such as most elements' outer s, or in no orbital, as between the atoms. Most metals' empty p shells aren't projected on, so their neighbours' counts and shares take in part of that weight.", "The remaining notes are on the crystal's structure and ground state.", "In a crystal of molecules, the gap in r²SCAN+rVV10 was typically 35 to 45% narrower than by G₀W₀ in our tests."], "structure": {"cell": {"a": 6.52, "b": 10.371, "c": 6.459, "beta": 117.09}, "sites": [["Ti", "2e", 0.02, 0.25, 0.1491], ["C", "2e", 0.6342, 0.25, 0.8658], ["C", "4f", 0.277, 0.682, 0.7655], ["C", "4f", 0.3305, 0.6398, 0.9932], ["H", "2e", 0.594, 0.25, 0.6844], ["H", "4f", 0.2328, 0.6207, 0.6162], ["H", "4f", 0.3339, 0.5408, 0.0471], ["Cl", "2e", 0.0998, 0.25, 0.8481], ["Cl", "4f", 0.222, 0.0817, 0.3607]], "relaxed_in": "r²SCAN+rVV10", "starting_structure": "a measured one from the Crystallography Open Database"}, "values": {"filled_shells": {"Ti 3d": {"electrons_per_atom": 2.5, "centre_eV": null, "lower_mark_eV": null, "upper_mark_eV": -0.4}, "C 2p": {"electrons_per_atom": 3.1, "centre_eV": null, "lower_mark_eV": null, "upper_mark_eV": -0.4}, "H 1s": {"electrons_per_atom": 0.7, "centre_eV": -5.47, "lower_mark_eV": -8.0, "upper_mark_eV": -3.5}, "Cl 3p": {"electrons_per_atom": 5.4, "centre_eV": -2.04, "lower_mark_eV": -2.9, "upper_mark_eV": -0.8}}, "shares_within_0.3_eV_of_the_valence_band_top_percent": {"C 2p": 58, "Cl 3p": 32, "Ti 3d": 9, "the rest": 1}, "shares_within_0.3_eV_of_the_conduction_band_bottom_percent": {"Ti 3d": 75, "Cl 3p": 16, "C 2p": 6, "the rest": 3}, "shares_of_the_highest_filled_state_percent": {"C 2p": 54, "Cl 3p": 35, "Ti 3d": 9, "the rest": 1}, "shares_of_the_lowest_empty_state_percent": {"Ti 3d": 76, "Cl 3p": 14, "C 2p": 6, "H 1s": 1, "the rest": 3}}, "ground_state": {"method": "r²SCAN+rVV10", "program": "our DFT code", "energy_above_hull_meV_per_atom": 108, "magnetic_order": "none"}, "notes_on_the_results": {"notes": ["Part of Ti 3d lies far down, among the s bands, which pull its lower mark down to −7.8 eV, and can pull its centre too, which comes out at −2.20 eV, so neither is given as a value.", "Part of C 2p lies far down, among the s bands, which pull its lower mark down to −9.4 eV, and can pull its centre too, which comes out at −4.29 eV, so neither is given as a value.", "The remaining notes are on the crystal's structure and ground state.", "Its volume ends 6% smaller than in the measured structure from which it began. The calculation leaves out thermal and zero-point expansion."]}, "run_times": {"this_property": ["Our DFT code, r²SCAN+rVV10 single point with density of states (28 atoms, 75 k-points, 600-point k-mesh for the density of states): 36 s on 16 vCPUs (AMD EPYC)."]}}